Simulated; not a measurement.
{"formula": "BaCuSeF", "space_group": "P4/nmm", "property": "the band gap in the modified Becke–Johnson potential, a semilocal stand-in for a hybrid", "method": {"name": "the mBJ potential, starting from the crystal as relaxed in r²SCAN", "program": "VASP 6.6.1", "run_in": "mBJ", "in_general": "Tran and Blaha's potential (2009) is made for gaps. It is self-consistent on the ground state's structure and magnetic order, without spin–orbit coupling. In our tests against measured gaps, it erred by 0.2 eV without bias for 29 common s–p semiconductors, where r²SCAN was 0.55 too low. mBJ averaged 0.7 too low for wide-gap insulators, 0.4 for empty d shells and 1.3 for copper(I). Open d shells can be far off. VASP gives the potential and its levels, and our own scripts find the band edges.", "caveats": ["The authors of mBJ fitted its two parameters to the measured band gaps of 23 solids, and this crystal may have been among them."]}, "structure": {"origin_choice": 2, "cell": {"a": 4.221, "c": 9.17}, "sites": [["Ba", "2c", 0.25, 0.25, 0.3288], ["Cu", "2a", 0.75, 0.25, 0], ["Se", "2c", 0.25, 0.25, 0.8483], ["F", "2b", 0.75, 0.25, 0.5]], "relaxed_in": "r²SCAN", "starting_structure": "a calculated one from the Materials Project"}, "values": {"band_gap_in_mBJ_in_eV": 2.11, "excess_of_the_least_direct_gap_over_the_band_gap_in_mBJ_in_eV": 0}, "notes_on_the_results": {"notes": ["Band gap in mBJ, by VASP, on the structure that r²SCAN gave: 2.11 eV, direct, at Γ.", "The potential's strength c, which follows from the cell's mean of |∇ρ|/ρ, is 1.31. Becke and Johnson's own potential has c = 1.", "Band gap in r²SCAN itself, by our DFT code in the ground state: 1.73 eV, direct, at Γ."]}, "run_times": {"this_calculation": ["VASP, mBJ ground state and band-edge search (8 atoms, 64 k-points): 2.9 min on 16 vCPUs (AMD EPYC)."]}}